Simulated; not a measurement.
{"film": "amorphous Ta₂O₅", "guest": "Bi", "charge": "+3", "method": "Plane-wave PAW DFT in our DFT code, at Γ, in fixed periodic cells with one added atom of the guest. Many starts were proposed by a learned potential, and r²SCAN found every structure here, with a cutoff of 330 eV, coarse grids and a held total spin. Energies are single points at those structures, with a free spin and the program's search for lower electronic states, in r²SCAN, r²SCAN+rVV10 and PBEsol at 570 eV, and in HSE06 and DD-PBE0 at 510 eV. (The cutoffs are smooth, and the program's warnings quote their upper ends, 10% higher.) Another method may prefer another site, spin or path than r²SCAN's. DD-PBE0 is PBE0 with 1/ε∞ of exact exchange, here 0.23. A full shell with a wide gap was tested for a magnetic state only in r²SCAN. There is no spin–orbit coupling, and no thermal or zero-point term. A cell's highest filled and lowest empty Kohn–Sham levels are given where they lie at the guest, shifted for its images, which can put them outside the gap.", "cells": "The film is modelled by 6 periodic cells, with no surface, which were chosen from 8 for a low energy and a wide gap. First the learned potential PET-MAD-S 1.6 quenched them from the melt at a median rate of about 70 K/ps, with springs to keep hot anions from pairing. r²SCAN, in an earlier build of our DFT code, then aged each by keeping whichever of over 100 local disturbances lowered it, and r²SCAN+rVV10 relaxed it to zero stress. This record uses 3 of them.", "check_against_measurements": "This film and charge haven't been checked. In the method's main check, which it missed, singly charged ions' barriers in SiO₂ and As₂Se₃ were about a quarter too low. Six looser comparisons were from 56% too low to 31% too high, and four disputed or doubtful measurements were missed by factors of 2 to 9.", "known_errors": "Cells' barriers scatter by a median 21% of their mean. A missed chain leaves a barrier too high, and a missed site too low. Searched twice as hard from another seed, 11 barriers under 2.8 eV moved by a mean of 7% (37% at worst). Higher ones are usually too high: 11 moved by a mean of 12% (39% at worst), mostly downwards. The RPA, at r²SCAN's structures, differed from 113 full shells' barriers by a mean of 4%, and VASP's r²SCAN from 14 barriers by 1%. In cells four times as large, 9 barriers at charge +1 moved by a mean of 1.4%, and 3 other saddles weren't found again. Real films have rarer and deeper traps, and other defects, than a few small cells do.", "film_alone": {"atoms_in_a_cell": {"O": 75, "Ta": 30}, "density_g_per_cm3": 7.82, "r²SCAN_permittivity_at_Γ_as_a_median_of_three_cells": {"static": 22.33, "optical": 4.35}, "gap_at_Γ_eV": {"r²SCAN": 3.74, "r²SCAN+rVV10": 3.73, "PBEsol": 3.27, "HSE06": 4.81, "DD-PBE0": 5.39}}, "definitions": "A cell's barrier is the highest top on the lowest chain of hops found that takes the guest from its lowest site to a site at least 10 Å away, and counts from the lowest site. The search, in r²SCAN, pulled the guest from the low sites in many directions, ran elastic bands between some of them, converged the saddles that mattered, and relaxed to both sides of each. The other methods were run only at the first site and r²SCAN's one or two highest tops, so they can miss their own highest. It's that atom's own barrier, with no field and no other defect. The charge is the whole cell's, and the barrier has no correction for its images. The film's strain energy is that of its atoms as they stand, with the guest taken away, over the untouched film. Its lasting change compares the last site with the first, each emptied and relaxed. Two of the film's atoms count as bonded up to 0.33 Å over their covalent radii's sum, unless both are Si, Ge, B or P and they share two or more N, O or C neighbours. A bond is listed as broken or made only if their distance also changes by over 0.5 Å, and a metal's contacts with metals, Si or Ge aren't listed.", "this_charge's_mean_energy_over_the_stablest_at_mid-gap_eV": {"r²SCAN": 0.0, "HSE06": 0.0}, "mean_barrier_eV": {"r²SCAN": 2.94, "r²SCAN+rVV10": 2.95, "PBEsol": 2.79, "HSE06": 2.98, "DD-PBE0": 2.98}, "methods_spread_percent_of_r²SCAN's": 6, "methods_agree_on_the_cells'_order": true, "rates": {"about": "log₁₀ of the rate a second of such a move, from each method's mean barrier, with an assumed prefactor of 10¹³ a second, no field, and the film and the charge unchanged. An error of 0.2 eV is 1.5 powers of ten at 400 °C.", "100 °C": {"r²SCAN": -26.7, "r²SCAN+rVV10": -26.8, "PBEsol": -24.7, "HSE06": -27.2, "DD-PBE0": -27.2, "r²SCAN's_slowest_and_fastest_cells": [-37.4, -16.1]}, "400 °C": {"r²SCAN": -9.0, "r²SCAN+rVV10": -9.1, "PBEsol": -7.9, "HSE06": -9.3, "DD-PBE0": -9.3, "r²SCAN's_slowest_and_fastest_cells": [-14.9, -3.1]}}, "by_cell": {"cell 1": {"search": "8 paths that a learned potential proposed, 560 pulls and 34 bands met 142 sites and 46 converged saddles, in 19,925 force calls, of which the last 4,713 gained little or nothing. It had gone on from a lower site that was found after it first ended.", "barrier_eV": {"r²SCAN": 2.94, "r²SCAN+rVV10": 2.95, "PBEsol": 2.66, "HSE06": 2.94, "DD-PBE0": 2.94}, "r²SCAN": {"lowest_site": {"film's_bonds_changed": {"broken": {"Ta–O": 4}, "made": {"Ta–O": 4}}, "neighbours_Å": "O 2.12, O 2.16, O 2.38, O 2.42", "guest's_Bader_charge_e": 2.05, "cell's_moment_μB": 0, "film's_strain_energy_eV": 2.86, "atoms_within_3.6_Å_of_the_guest_xyz": "O 1.34 0.29 -1.62; O 0.54 1.90 0.86; O 2.03 -1.13 0.51; O -1.12 1.83 -1.12; O 0.85 -2.31 -1.36; O -2.67 -0.08 -1.09; O -1.80 -2.48 -0.51; Ta 2.56 -1.46 -1.69; Ta -1.32 3.11 0.41; O -2.12 2.11 1.75; O 2.07 0.56 2.73"}, "highest_top": {"distance_from_the_lowest_site_Å": 1.8, "film's_bonds_changed_since_then": {"broken": {"Ta–O": 3}, "made": {"Ta–O": 1}}, "neighbours_Å": "O 2.17, O 2.18, O 2.23, O 2.36, O 2.68", "guest's_Bader_charge_e": 2.0, "cell's_moment_μB": 0, "film's_strain_energy_eV": 4.68, "atoms_within_3.6_Å_of_the_guest_xyz": "O -0.55 0.81 1.93; O -2.08 0.56 -0.32; O 0.23 -1.48 -1.65; O 0.09 1.32 -1.96; O 2.32 0.41 1.28; O 0.84 -2.60 0.95; Ta 0.31 -0.19 -3.04; O -1.02 2.97 -0.03; Ta 1.21 1.20 2.65; Ta -2.46 1.81 1.20; O 2.85 -1.65 -0.50; O -1.71 -0.43 -2.89; Ta 1.50 -3.01 -1.05; O 1.10 2.85 1.82"}, "hops": [{"top_eV": 2.94, "neighbours_at_the_top_Å": "O 2.17, O 2.18, O 2.23, O 2.36, O 2.68", "next_site_eV": 0.93, "neighbours_there_Å": "O 2.27, O 2.33, O 2.41, O 2.46, O 2.46, O 2.58", "guest_moves_Å": 4.3, "film's_largest_move_Å": 0.9}, {"top_eV": 2.85, "neighbours_at_the_top_Å": "O 2.13, O 2.19, O 2.25, O 2.50", "next_site_eV": 0.55, "neighbours_there_Å": "O 2.15, O 2.15, O 2.16, O 2.63", "guest_moves_Å": 4.5, "film's_largest_move_Å": 0.9}, {"top_eV": 2.22, "neighbours_at_the_top_Å": "O 2.16, O 2.19, O 2.30, O 2.33, O 2.62", "next_site_eV": 1.86, "neighbours_there_Å": "O 2.21, O 2.23, O 2.24, O 2.38, O 2.50, O 2.70", "guest_moves_Å": 3.8, "film's_largest_move_Å": 0.8}, {"top_eV": 2.88, "neighbours_at_the_top_Å": "O 2.15, O 2.27, O 2.33, O 2.47, O 2.59, O 2.64", "next_site_eV": 2.16, "neighbours_there_Å": "O 2.22, O 2.24, O 2.27, O 2.51, O 2.52", "guest_moves_Å": 1.7, "film's_largest_move_Å": 1.5, "lesser_sites_passed": 2}], "film's_bonds_changed_at_the_end": {"broken": {"Ta–O": 7}, "made": {"Ta–O": 5}}, "lasting_change_in_the_film_eV": 0.0}}, "cell 2": {"search": "4 paths that a learned potential proposed, 280 pulls and 8 bands met 69 sites and 20 converged saddles, in 10,174 force calls, of which the last 4,768 gained little or nothing.", "barrier_eV": {"r²SCAN": 3.73, "r²SCAN+rVV10": 3.74, "PBEsol": 3.54, "HSE06": 3.79, "DD-PBE0": 3.78}, "r²SCAN": {"lowest_site": {"film's_bonds_changed": {"broken": {"Ta–O": 1}, "made": {"Ta–O": 2}}, "neighbours_Å": "O 2.23, O 2.30, O 2.33, O 2.34, O 2.40, O 2.62", "guest's_Bader_charge_e": 2.1, "cell's_moment_μB": 0, "film's_strain_energy_eV": 3.22, "atoms_within_3.6_Å_of_the_guest_xyz": "O 1.05 -0.07 1.97; O -1.06 1.31 1.57; O -1.88 0.85 -1.09; O -1.86 -1.07 0.92; O 0.31 2.22 -0.85; O 0.31 -2.56 0.44; O 2.64 0.87 -0.09; O 1.29 -1.23 -2.67; O 1.42 2.51 1.58; Ta 0.23 1.62 3.04; Ta 2.14 2.73 -0.32; Ta -2.66 0.17 2.28; Ta -1.77 -3.00 0.54; Ta -1.52 2.91 -1.36"}, "highest_top": {"distance_from_the_lowest_site_Å": 7.3, "film's_bonds_changed_since_then": {"broken": {"Ta–O": 2}, "made": {"Ta–O": 1}}, "neighbours_Å": "O 2.27, O 2.27, O 2.29, O 2.30, O 2.40, O 2.66", "guest's_Bader_charge_e": 2.0, "cell's_moment_μB": 0, "film's_strain_energy_eV": 3.63, "atoms_within_3.6_Å_of_the_guest_xyz": "O 1.89 -0.11 1.26; O -1.56 0.30 1.62; O -1.16 0.13 -1.97; O 1.68 0.51 -1.49; O -1.61 -1.75 -0.32; O 1.41 -1.98 -1.10; O 0.33 2.66 0.94; Ta 2.92 -0.68 -0.43; Ta 0.46 0.84 -3.06; Ta -2.75 -1.15 1.22; Ta -1.38 2.20 1.93; O 0.32 1.34 2.97; O -1.94 2.64 0.07; O -0.49 2.33 -2.26; Ta -1.31 -1.97 -2.28; O -3.38 0.32 -0.16"}, "hops": [{"top_eV": 3.68, "neighbours_at_the_top_Å": "O 2.08, O 2.20, O 2.64, O 2.67, O 2.68, O 2.70", "next_site_eV": 2.74, "neighbours_there_Å": "O 2.19, O 2.21, O 2.27, O 2.44, O 2.50, O 2.55", "guest_moves_Å": 4.5, "film's_largest_move_Å": 1.0, "lesser_sites_passed": 1}, {"top_eV": 3.21, "neighbours_at_the_top_Å": "O 2.10, O 2.31, O 2.33, O 2.50, O 2.65", "next_site_eV": 2.63, "neighbours_there_Å": "O 2.10, O 2.22, O 2.35, O 2.36, O 2.48, O 2.57", "guest_moves_Å": 1.7, "film's_largest_move_Å": 0.7, "lesser_sites_passed": 1}, {"top_eV": 3.73, "neighbours_at_the_top_Å": "O 2.27, O 2.27, O 2.29, O 2.30, O 2.40, O 2.66", "next_site_eV": 3.07, "neighbours_there_Å": "O 2.25, O 2.31, O 2.31, O 2.38, O 2.39, O 2.40, O 2.66, O 2.67", "guest_moves_Å": 2.9, "film's_largest_move_Å": 0.6}, {"top_eV": 3.64, "neighbours_at_the_top_Å": "O 2.10, O 2.21, O 2.25, O 2.39", "next_site_eV": 1.87, "neighbours_there_Å": "O 2.23, O 2.26, O 2.32, O 2.64, O 2.66, O 2.66, O 2.70, O 2.71", "guest_moves_Å": 3.2, "film's_largest_move_Å": 0.9, "lesser_sites_passed": 3}, {"top_eV": 3.72, "neighbours_at_the_top_Å": "O 2.09, O 2.14, O 2.32, O 2.33, O 2.61", "next_site_eV": 2.57, "neighbours_there_Å": "O 2.14, O 2.15, O 2.19, O 2.39, O 2.45", "guest_moves_Å": 3.6, "film's_largest_move_Å": 0.8}], "film's_bonds_changed_at_the_end": {"broken": {"Ta–O": 2}, "made": {"Ta–O": 2}}, "lasting_change_in_the_film_eV": 0.0}}, "cell 3": {"search": "4 paths that a learned potential proposed, 430 pulls and 13 bands met 154 sites and 49 converged saddles, in 17,669 force calls, of which the last 3,197 gained little or nothing.", "barrier_eV": {"r²SCAN": 2.16, "r²SCAN+rVV10": 2.16, "PBEsol": 2.18, "HSE06": 2.22, "DD-PBE0": 2.23}, "r²SCAN": {"lowest_site": {"film's_bonds_changed": {"broken": {"Ta–O": 1}, "made": {"Ta–O": 1}}, "neighbours_Å": "O 2.19, O 2.26, O 2.32, O 2.40, O 2.62, O 2.63, O 2.69, O 2.73", "guest's_Bader_charge_e": 2.06, "cell's_moment_μB": 0, "highest_filled_level": {"over_the_film's_valence_edge_eV": -0.34, "share_on_the_guest": 0.09}, "film's_strain_energy_eV": 3.55, "atoms_within_3.6_Å_of_the_guest_xyz": "O -0.99 1.36 1.40; O 1.28 1.60 -0.96; O -0.99 -1.54 -1.43; O -1.28 1.11 -1.70; O 2.57 -0.49 0.14; O -0.32 -1.19 2.32; O -2.38 -0.99 0.76; O 1.69 1.27 1.74; O 1.00 -0.39 -2.86; Ta -2.13 0.04 2.40; Ta 0.43 1.69 -2.70; O 1.10 -3.15 0.88; Ta 3.09 1.56 0.35; Ta 0.38 2.07 2.80; Ta 2.68 -2.31 0.09; Ta 0.06 -2.14 -2.88"}, "highest_top": {"distance_from_the_lowest_site_Å": 9.3, "film's_bonds_changed_since_then": {"broken": {"Ta–O": 3}, "made": {"Ta–O": 5}}, "neighbours_Å": "O 2.00, O 2.21, O 2.27", "guest's_Bader_charge_e": 1.97, "cell's_moment_μB": 0, "film's_strain_energy_eV": 5.54, "atoms_within_3.6_Å_of_the_guest_xyz": "O 1.72 -1.02 -0.02; O -1.23 -1.66 0.81; O -1.31 -1.00 -1.55; O 0.25 -1.11 2.62; O 2.62 1.47 0.07; Ta -2.91 -1.44 -0.18; Ta 3.17 -0.27 1.03; O 0.56 2.87 -1.65; O 2.17 0.65 2.60; O 0.02 0.90 -3.34; O -0.24 1.92 3.03"}, "hops": [{"top_eV": 2.1, "neighbours_at_the_top_Å": "O 2.12, O 2.17, O 2.22, O 2.32, O 2.48", "next_site_eV": 0.59, "neighbours_there_Å": "O 2.15, O 2.16, O 2.21, O 2.44, O 2.55", "guest_moves_Å": 2.9, "film's_largest_move_Å": 1.5, "lesser_sites_passed": 2}, {"top_eV": 1.93, "neighbours_at_the_top_Å": "O 2.12, O 2.33, O 2.35, O 2.38, O 2.59", "next_site_eV": 0.86, "neighbours_there_Å": "O 2.20, O 2.29, O 2.31, O 2.41, O 2.41", "guest_moves_Å": 5.1, "film's_largest_move_Å": 1.6, "lesser_sites_passed": 7}, {"top_eV": 1.28, "neighbours_at_the_top_Å": "O 2.24, O 2.29, O 2.31, O 2.34, O 2.58", "next_site_eV": 0.43, "neighbours_there_Å": "O 2.14, O 2.26, O 2.27, O 2.64, O 2.70, O 2.72", "guest_moves_Å": 0.8, "film's_largest_move_Å": 1.4, "lesser_sites_passed": 1}, {"top_eV": 1.61, "neighbours_at_the_top_Å": "O 2.12, O 2.15, O 2.24, O 2.42", "next_site_eV": 0.93, "neighbours_there_Å": "O 2.13, O 2.15, O 2.28, O 2.40", "guest_moves_Å": 1.3, "film's_largest_move_Å": 2.6, "lesser_sites_passed": 3}, {"top_eV": 1.99, "neighbours_at_the_top_Å": "O 2.06, O 2.10, O 2.35, O 2.43, O 2.69", "next_site_eV": 1.62, "neighbours_there_Å": "O 2.09, O 2.16, O 2.27, O 2.46, O 2.59, O 2.72", "guest_moves_Å": 2.1, "film's_largest_move_Å": 0.8, "lesser_sites_passed": 1}, {"top_eV": 2.16, "neighbours_at_the_top_Å": "O 2.00, O 2.21, O 2.27", "next_site_eV": 0.45, "neighbours_there_Å": "O 2.08, O 2.23, O 2.33, O 2.53, O 2.69", "guest_moves_Å": 2.5, "film's_largest_move_Å": 2.1, "lesser_sites_passed": 4}], "film's_bonds_changed_at_the_end": {"broken": {"Ta–O": 1}, "made": {"Ta–O": 2}}, "lasting_change_in_the_film_eV": -0.33}}}, "doubts": ["Some of these results are doubtful; see the notes after them."], "notes_on_the_results": {"doubts": ["In cell 3 the guest leaves the film damaged, so a lower way probably exists, which may be a collective one."]}, "run_times": ["further relaxations at one charge, in r²SCAN at the searches' cutoff, in our DFT code, 3 runs (106 atoms): 68 to 79 s each on one H100.", "a stretch of the search for hops, in r²SCAN at the searches' cutoff, in our DFT code, 9 runs (106 atoms): 307 to 834 s each on one H100.", "searches for saddles and their ends with a learned potential, and not DFT, 8 runs (106 atoms): 264 to 855 s each on one shared H100.", "saddles from proposed paths, in r²SCAN at the searches' cutoff, in our DFT code, 4 runs (106 atoms): 54 to 95 s each on one H100.", "relaxations of the film with the guest taken out, in r²SCAN at the searches' cutoff, in our DFT code, 4 runs (105 atoms): 217 to 585 s each on 4 vCPUs (AMD EPYC 9755).", "single points in r²SCAN, with the search for lower states, in our DFT code, 12 runs (105 to 106 atoms): 123 to 1,074 s each on 8 vCPUs (AMD EPYC 9755, AMD EPYC 9845).", "single points in r²SCAN, then r²SCAN+rVV10, then PBEsol, with the search for lower states, in our DFT code, 9 runs (106 atoms): 236 to 318 s each on 8 vCPUs (AMD EPYC 9755).", "single points in HSE06, then DD-PBE0, with the search for lower states, in our DFT code, 9 runs (106 atoms): 17 to 37 s each on one H100.", "bands that could complete a lower chain, in r²SCAN at the searches' cutoff, in our DFT code (106 atoms): 32 s on one H100."]}